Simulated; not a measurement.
{"formula": "NbFeAl", "space_group": "Amm2", "property": "electric field gradients and quadrupole couplings", "method": {"name": "r²SCAN", "program": "dft", "known_error": "In our tests on 74 crystals, none a known magnet or with a U, 83 quadrupole couplings lay typically 10% from the measured ones, but small ones can be far off, and in four salts with nearly degenerate d orbitals Fe's Mössbauer splittings were mostly 1.6 to 3 times too large."}, "notes": ["The gradients are for atoms at rest. Vzz is the tensor's principal value of largest size. A coupling is the size of eQVzz/h, for the isotope's tabulated quadrupole moment Q (Stone, IAEA, INDC(NDS)-0833, 2021). A site's number counts its element's sites in the structure's order.", "The gradients are those of the magnetic state, whose order, uneven filling of the orbitals or slight distortion can give a site a gradient or an asymmetry that the structure's symmetry forbids. Where it makes a site's atoms differ, the largest is given. An NQR line leaves out the hyperfine field of that order, which would split it.", "The remaining notes are on the crystal's structure and ground state.", "r²SCAN puts the magnetic metals Cr, Fe and Co too low in energy beside many of their compounds, so one that has been made can seem unstable, most of all where that element is among its competing phases.", "r²SCAN can give a metal moments that are too large, or that the real one lacks, and can choose the wrong order."], "values": {"sites": {"Nb1": {"Vzz_1e21_V_per_m2": 1.31, "asymmetry": 0.79, "isotope": "93Nb", "quadrupole_coupling_size_MHz": 10.1, "highest_NQR_line_MHz": 1.6}, "Nb2": {"Vzz_1e21_V_per_m2": 2.49, "asymmetry": 0.44, "isotope": "93Nb", "quadrupole_coupling_size_MHz": 19.3, "highest_NQR_line_MHz": 3.16}, "Fe1": {"Vzz_1e21_V_per_m2": -3.52, "asymmetry": 0.75}, "Fe2": {"Vzz_1e21_V_per_m2": -0.92, "asymmetry": 0.09}, "Fe3": {"Vzz_1e21_V_per_m2": -3.08, "asymmetry": 0.43}, "Al1": {"Vzz_1e21_V_per_m2": -1.07, "asymmetry": 0.08, "Vzz_axis": "towards a neighbouring Fe", "isotope": "27Al", "quadrupole_coupling_size_MHz": 3.78, "highest_NQR_line_MHz": 1.13}, "Al2": {"Vzz_1e21_V_per_m2": -1.35, "asymmetry": 0.02, "Vzz_axis": "at 16° to its shortest bond (to Fe)", "isotope": "27Al", "quadrupole_coupling_size_MHz": 4.77, "highest_NQR_line_MHz": 1.43}}}, "structure": {"cell": {"a": 8.182, "b": 4.982, "c": 8.55}, "sites": [["Nb", "4c", 0.1846, 0, 0], ["Nb", "4c", 0.3086, 0, 0.3312], ["Fe", "2a", 0, 0, 0.4962], ["Fe", "2b", 0.5, 0, 0.8306], ["Fe", "4d", 0, 0.2401, 0.2546], ["Al", "4c", 0.2423, 0, 0.6717], ["Al", "4e", 0.5, 0.244, 0.0761]], "relaxed_in": "r²SCAN", "starting_structure": "a calculated one from the Materials Project"}, "ground_state": {"method": "r²SCAN", "program": "dft", "energy_above_hull_meV_per_atom": 3, "magnetic_order": "ferrimagnetic"}, "notes_on_the_results": {"notes": ["By Löwdin's projections, Al1's p orbital along the axis of Vzz holds 0.92 electrons, and the two across it 0.84 each on average; Al2's p orbital along the axis of Vzz holds 0.93 electrons, and the two across it 0.79 each on average. These counts move charge from anions to cations, so they compare only between sites with like neighbours, and to about 0.03 electron. In our tests an imbalance of under 0.2 electron followed the gradient poorly.", "At Nb1, Nb2, Fe1, Fe2 and Fe3, a coarser mesh of k-points may change the gradient by up to a quarter, or by 0.04 × 10²¹ V/m² where it is small."]}, "run_times": {"this_property": ["r²SCAN single point with electric field gradients, 2 runs (12 atoms, spin-polarised): 59 s (480 k-points) and 2.0 min (1,080 k-points) on 16 vCPUs (Intel Xeon).", "r²SCAN single point (12 atoms, 480 k-points, spin-polarised): 65 s on 16 vCPUs (Intel Xeon).", "Together these used 65 vCPU-minutes."]}}